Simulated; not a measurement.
{"formula": "Mg2Ni3Zn", "space_group": "P6_3/mmc", "property": "orbital make-up of the electronic states", "method": {"name": "r²SCAN, with Löwdin's projections of the states", "program": "our DFT code", "known_error": "In our tests on 61 crystals, our DFT code and VASP agreed within 0.05 eV on a centre and 1 point on a share nine times in ten, but another choice of orbitals often changes a share by 10 to 60% of itself, and typically moves a centre by 0.1 eV, or by 0.3 for an early metal's d and 0.7 for a metal's p."}, "notes": ["Our DFT code projects the states on free atoms' orbitals, made orthogonal by Löwdin's method, and our own script averages over energy, so counts and shares are approximate.", "A shell's centre is the mean energy of the middle 80% of its filled states, over all its element's atoms, and its marks are the means around their 10% and 90% points. Its count includes its share of the bonds, so a formally empty shell has one too.", "In our tests against measurement (in arXiv:1505.05245 and arXiv:2007.11150), r²SCAN put the d states of Zn and Cd 1.6 to 3.2 eV too high.", "Energies are from the Fermi level, and states are counted down to −12 eV, or −17 for Zn 3d. A shell may have gaps between its marks, so its centre is a mean and needn't be a level. Weight in a distant band can pull a mark far out, and the centre too.", "Densities of states are of both spins, and are converged to about 5%, except beside narrow peaks and in dips. Those at the Fermi level are averaged over about 0.1 eV, so beside a steep edge they take in its tail.", "The rest of the states lies in shells that aren't named, such as most elements' outer s, or in no orbital, as between the atoms. Most metals' empty p shells aren't projected on, so their neighbours' counts and shares take in part of that weight."], "structure": {"cell": {"a": 4.921, "c": 7.671}, "sites": [["Mg", "4f", "1/3", "2/3", 0.0655], ["Ni", "6h", 0.828, 0.656, 0.25], ["Zn", "2a", 0, 0, 0]], "relaxed_in": "r²SCAN", "starting_structure": "a calculated one from the Open Quantum Materials Database"}, "values": {"filled_shells": {"Ni 3d": {"electrons_per_atom": 9.0, "centre_eV": -1.65, "lower_mark_eV": -3.0, "upper_mark_eV": -0.5}, "Zn 3d": {"electrons_per_atom": 10.0, "centre_eV": -7.37, "lower_mark_eV": -7.5, "upper_mark_eV": -7.2}}, "states_at_the_fermi_level_per_eV_per_atom": 0.69, "mean_states_per_eV_per_atom_in_ranges_from_the_fermi_level": {"−1.5 to 0 eV": 1.55, "−0.3 to 0 eV": 0.82, "0 to 0.3 eV": 0.51, "0 to 1.5 eV": 0.4}, "shares_at_the_fermi_level_percent": {"Ni 3d": 60, "Zn 3d": 1, "the rest": 39}, "states_at_the_fermi_level_per_eV_per_atom_of_its_element": {"Ni 3d": 0.83, "Zn 3d": 0.021}}, "ground_state": {"method": "r²SCAN", "program": "our DFT code", "energy_above_hull_meV_per_atom": 1, "magnetic_order": "none"}, "notes_on_the_results": {"notes": ["Within 1.5 eV of the Fermi level the density of states, per eV and atom and averaged over about 0.1 eV, is highest (2.42) at −0.65 eV. It stays above half of that from −2.73 to −0.48 eV, which reaches beyond those 1.5 eV. Within 1.5 eV of the Fermi level it is lowest (0.23) at the upper end of that range."]}, "run_times": {"this_property": ["Our DFT code, r²SCAN single point with density of states (12 atoms, 320 k-points, 2,304-point k-mesh for the density of states): 14 s on 16 vCPUs (AMD EPYC)."]}}